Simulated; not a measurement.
{"molecule": "AsH2(tBu)", "what": "How (tert-butyl)arsine ionises, takes up an electron and breaks into ions, in the gas", "formula": "C4H11As", "ligands": {"tBu": "tert-butyl"}, "about": "Each species is calculated as one molecule in vacuum, in its lowest form found. Molecules are chosen to fill series, and some have never been made.", "series": ["The ions of MH2(tBu), in the gas", "The ions of As(tBu)X2, in the gas", "The ions of AsH2X, in the gas", "The ions of AsHₙ(tBu), in the gas", "Ions by the loss of H from MH2(tBu), in the gas", "Ions by the loss of X from As(tBu)X2, in the gas", "Ions by the loss of H from AsH2X, in the gas", "Ions by the loss of tBu from MH2(tBu), in the gas", "Ions by the loss of tBu from As(tBu)X2, in the gas", "Ions by the loss of X from AsH2X, in the gas", "Ions by the loss of tBu from AsHₙ(tBu), in the gas"], "method": {"program": "PySCF 2.15.1, with density fitting. Our own code converges most of its orbitals, by direct minimisation, moves the atoms, and does some of its sums in a faster order.", "structures": "Relaxed in ωB97X-D3(BJ) and def2-TZVP (def2-SVP on C and H past 12 atoms), with core potentials beyond Kr, and with diffuse s and p functions for an anion. Differences of its forces gave the harmonic vibrations. Hirshfeld's charges and spins rest on spherical, spin-restricted Hartree–Fock atoms in their ground configurations, with fractional fillings.", "search": "A neutral's shapes, conformers and spins were searched with the learned potential OrbMol-v2, and then with DFT. Each ion was relaxed in its likely spins, first in def2-SVP, from the neutral's structure, from forms that the potential proposed and, with up to 8 atoms, from stretched and bent ones. It's the lowest form that any start reached, even if its bonds changed. Other isomers weren't searched for, and may lie lower.", "energies": "Differences of single points on those structures, with all electrons and scalar relativity (X2C), in x2c-TZVPPall with diffuse s, p and d functions (on H, x2c-TZVPall with a diffuse s). Each electronic state is the lowest found in ωB97X-D3(BJ), and the other methods start from it. Open shells are unrestricted, and so is a singlet where that was found to lower it. The main method is ωB97M-V, whose VV10 term is added after convergence, and B2GP-PLYP is a double hybrid. Each species has the spin that is lowest in ωB97M-V, unless all three other functionals put another lower. PBE0, and r²SCAN more so, tend to spread a hole or an extra electron too widely, which makes such ions too stable. An anion counts only if it holds its electron, in ωB97M-V and at its own structure, since the energy of one that doesn't depends on the basis.", "CCSD(T)": "On BHandHLYP's determinant of the same state, in x2c-QZVPPall with diffuse s to f functions (on H, x2c-TZVPPall with diffuse s and p). The empty orbitals are cut to the natural ones with fillings over about 10⁻⁴, and MP2 adds the rest. The valence is correlated, with the outer core of groups 1 to 12 and the filled d shell of groups 13 and 14. It isn't extrapolated to a complete basis.", "shared_terms": "Every method's value includes the same spin–orbit shift, from two-component X2C with Boettger's screening, in a split-valence basis, with 30% exact and 70% non-collinear Slater exchange, whose spin part is scaled where a transition metal's spin would otherwise change. In tests that scaling itself lowered a state by up to 0.14 eV (2% of an ionisation energy), and which states had it isn't recorded. The shift can also miss much of a degenerate level's lowering, which matters most in small radicals of heavy metals. Adiabatic values and thresholds are for 0 K, with the same unscaled zero-point energies. Vertical ones have none. An affinity is positive where the anion lies below the neutral.", "neutrals_whose_search_was_refined_in_PBE0-D3(BJ)_in_dft": ["AsH2(tBu)", "AsH(tBu)", "AsH2", "tBu"]}, "checks_against_measurements": ["On 58 measured vertical ionisation energies of main-group molecules (all closed-shell, and mostly halides, hydrides and organics), ωB97M-V is off by a mean of 0.14 eV (1.3%), which passes the limit of 3% that was set beforehand, as do its trends. Its mean signed error is -0.7%, and its largest is 0.64 eV. Its differences between related molecules are 8% off, and 123 of the 123 that are clearly not zero have the right sign. The other methods' mean errors are PBE0-D3(BJ) 2.6% on 58, r²SCAN-D4 3.9% on 58, B2GP-PLYP-D3(BJ) 1.5% on 58, CCSD(T) 0.8% on 57.", "On 34 measured adiabatic ionisation energies of main-group molecules (mostly small hydrides, halides and alkyls, and none of Ga, In, Sn or Zn), ωB97M-V is off by a mean of 0.16 eV (1.6%), which passes the limit of 3% that was set beforehand, as do its trends. Its mean signed error is -1.5%, and its largest is 0.49 eV. Its differences between related molecules are 6% off, and 62 of the 63 that are clearly not zero have the right sign. The other methods' mean errors are PBE0-D3(BJ) 2.0% on 52, r²SCAN-D4 2.6% on 52, B2GP-PLYP-D3(BJ) 1.4% on 52, CCSD(T) 0.7% on 52. Cases that ωB97M-V was probably fitted to don't count for it.", "On 16 measured thresholds of dissociative ionisation (of halomethanes, three hydrides and three carbonyls), ωB97M-V is off by a mean of 0.25 eV (2.1%), which passes the limit of 3% that was set beforehand, as do its trends. It had no case like this one, so this counts as unchecked.", "Vertical affinities and the other thresholds have no check of their own."], "check_of_the_search": "120 of these molecules, of up to 25 atoms, were drawn at random and calculated again from other starts, with twice the search. Of 63 main-group ones, 59 kept their ionisation energies and adiabatic affinity within 0.05 eV (about 0.5% of an ionisation energy), and in 1 a value changed by over 0.2 eV or only one search found the ion. Of 57 with a transition metal, 54 kept their ionisation energies and adiabatic affinity within 0.05 eV (about 0.5% of an ionisation energy), and in none a value changed by over 0.2 eV or only one search found the ion.", "check_in_a_second_code": "Psi4 1.11 repeated ωB97M-V's single points for 56 small molecules drawn at random, from its own first guess and with no search for the electronic state. Of 99 adiabatic ionisation energies and affinities, 88 agree within 0.02 eV (about 0.2% of an ionisation energy, or 1% of an affinity), and 9 differ by over 0.1 eV. In 8 of those Psi4's total energies are the higher, as they would be if it stopped in a higher state. The median difference is 0.3 meV. ", "ionisation": {"vertical_ionisation_energy": {"eV": {"ωB97M-V": 9.07, "PBE0-D3(BJ)": 8.96, "r²SCAN-D4": 8.92, "B2GP-PLYP-D3(BJ)": 9.05, "CCSD(T)": 9.17}, "agreement": "They agree on its sign, and span 0.25 eV (3% of ωB97M-V's).", "of_which_eV": {"spin–orbit": 0.0}}, "adiabatic_ionisation_energy": {"eV": {"ωB97M-V": 8.5, "PBE0-D3(BJ)": 8.4, "r²SCAN-D4": 8.39, "B2GP-PLYP-D3(BJ)": 8.46, "CCSD(T)": 8.58}, "agreement": "They agree on its sign, and span 0.19 eV (2% of ωB97M-V's).", "of_which_eV": {"zero-point": -0.02, "spin–orbit": 0.0}}, "the_ion's_relaxation_from_the_neutral's_structure_in_ωB97M-V_eV": -0.54, "the_orbital_that_is_emptied_in_ωB97M-V": {"percent_on": {"As 4p": 62, "C 2p": 19, "H 1s": 9, "As 4s": 9}, "rms_radius_Å": 1.9, "without_that_electron_it_is_a": "doublet"}}, "attachment": {"notes": ["At the neutral's structure, AsH2(tBu)⁻ isn't bound in these calculations, so no vertical affinity is given.", "No form of AsH2(tBu)⁻ was found that holds its electron and lies less than 1 eV above AsH2(tBu), in ωB97X-D3(BJ) and without zero-point energy."]}, "breaking": {"a_threshold_is": "The least energy that an electron has to bring, for two parts at rest in their lowest forms. An ion can appear later than that, since no barrier or rate of breaking is calculated, and attachment happens only at the molecule's resonances, which aren't calculated either. A negative threshold means that the step gives out energy. To break a bond into neutrals or an ion pair, an electron usually has to excite the molecule first, which can take several eV more than the energy given. Only the breaks that are listed were calculated, and another, such as one within a ligand or the loss of H2 or HX, may need less.", "breaks": [{"parts": [{"species": "AsH(tBu)", "name": "(tert-butyl)hydridoarsenic", "spins": {"AsH(tBu)": "doublet", "AsH(tBu)⁺": "singlet", "AsH(tBu)⁻": "singlet"}, "in_ωB97M-V_eV": {"adiabatic ionisation energy, to AsH(tBu)⁺ (rearranged)": 7.63, "adiabatic electron affinity": 1.08}, "notes": ["AsH(tBu)⁺ has 1 new As–C contact at a bonding distance (2.23 Å).", "In the search's def2-SVP, the lowest form with the neutral's bonds is a triplet 1.1 eV higher, which may not be a minimum."]}, {"species": "H", "name": "hydrogen atom", "spins": {"H": "doublet", "H⁺": "singlet", "H⁻": "singlet"}, "in_ωB97M-V_eV": {"adiabatic ionisation energy": 13.45, "adiabatic electron affinity": 0.76}}], "thresholds": [{"bond dissociation energy at 0 K": "AsH2(tBu) → AsH(tBu) + H", "eV": {"ωB97M-V": 3.09, "PBE0-D3(BJ)": 3.01, "r²SCAN-D4": 3.03, "B2GP-PLYP-D3(BJ)": 3.02, "CCSD(T)": 3.12}, "agreement": "They agree on its sign, and span 0.11 eV (4% of ωB97M-V's).", "of_which_eV": {"zero-point": -0.25, "spin–orbit": 0.0}}, {"dissociative ionisation": "e⁻ + AsH2(tBu) → AsH(tBu)⁺ (rearranged) + H + 2 e⁻", "eV": {"ωB97M-V": 10.73, "PBE0-D3(BJ)": 10.63, "r²SCAN-D4": 10.74, "B2GP-PLYP-D3(BJ)": 10.72, "CCSD(T)": 10.87}, "agreement": "They agree on its sign, and span 0.24 eV (2% of ωB97M-V's).", "of_which_eV": {"zero-point": -0.25, "spin–orbit": 0.0}, "dissociation_energy_of_AsH2(tBu)⁺_into_these_in_ωB97M-V_eV": 2.23}, {"dissociative ionisation": "e⁻ + AsH2(tBu) → AsH(tBu) + H⁺ + 2 e⁻", "eV": {"ωB97M-V": 16.55, "PBE0-D3(BJ)": 16.65, "r²SCAN-D4": 16.64, "B2GP-PLYP-D3(BJ)": 16.6, "CCSD(T)": 16.72}, "agreement": "They agree on its sign, and span 0.17 eV (1% of ωB97M-V's).", "of_which_eV": {"zero-point": -0.25, "spin–orbit": 0.0}, "dissociation_energy_of_AsH2(tBu)⁺_into_these_in_ωB97M-V_eV": 8.04}, {"dissociative attachment": "e⁻ + AsH2(tBu) → AsH(tBu)⁻ + H", "eV": {"ωB97M-V": 2.01, "PBE0-D3(BJ)": 2.0, "r²SCAN-D4": 2.0, "B2GP-PLYP-D3(BJ)": 2.0, "CCSD(T)": 1.97}, "agreement": "They agree on its sign, and span 0.04 eV (2% of ωB97M-V's).", "of_which_eV": {"zero-point": -0.29, "spin–orbit": 0.0}}, {"dissociative attachment": "e⁻ + AsH2(tBu) → AsH(tBu) + H⁻", "eV": {"ωB97M-V": 2.33, "PBE0-D3(BJ)": 2.43, "r²SCAN-D4": 2.35, "B2GP-PLYP-D3(BJ)": 2.52, "CCSD(T)": 2.39}, "agreement": "They agree on its sign, and span 0.19 eV (8% of ωB97M-V's).", "of_which_eV": {"zero-point": -0.25, "spin–orbit": 0.0}}, {"ion pair": "e⁻ + AsH2(tBu) → AsH(tBu)⁺ (rearranged) + H⁻ + e⁻", "eV": {"ωB97M-V": 9.97, "PBE0-D3(BJ)": 10.05, "r²SCAN-D4": 10.06, "B2GP-PLYP-D3(BJ)": 10.21, "CCSD(T)": 10.15}, "agreement": "They agree on its sign, and span 0.24 eV (2% of ωB97M-V's).", "of_which_eV": {"zero-point": -0.25, "spin–orbit": 0.0}}]}, {"parts": [{"species": "AsH2", "name": "arsenic dihydride", "spins": {"AsH2": "doublet", "AsH2⁺": "singlet", "AsH2⁻": "singlet"}, "in_ωB97M-V_eV": {"adiabatic ionisation energy": 9.31, "adiabatic electron affinity": 1.19}}, {"species": "tBu", "name": "tert-butyl radical", "spins": {"tBu": "doublet", "tBu⁺": "singlet", "tBu⁻": "singlet"}, "in_ωB97M-V_eV": {"adiabatic ionisation energy": 6.61, "adiabatic electron affinity": -0.14}}], "thresholds": [{"bond dissociation energy at 0 K": "AsH2(tBu) → AsH2 + tBu", "eV": {"ωB97M-V": 2.38, "PBE0-D3(BJ)": 2.28, "r²SCAN-D4": 2.12, "B2GP-PLYP-D3(BJ)": 2.38, "CCSD(T)": 2.44}, "agreement": "They agree on its sign, and span 0.32 eV (13% of ωB97M-V's).", "of_which_eV": {"zero-point": -0.24, "spin–orbit": 0.0}}, {"dissociative ionisation": "e⁻ + AsH2(tBu) → AsH2⁺ + tBu + 2 e⁻", "eV": {"ωB97M-V": 11.69, "PBE0-D3(BJ)": 11.77, "r²SCAN-D4": 11.79, "B2GP-PLYP-D3(BJ)": 11.73, "CCSD(T)": 11.78}, "agreement": "They agree on its sign, and span 0.10 eV (1% of ωB97M-V's).", "of_which_eV": {"zero-point": -0.23, "spin–orbit": -0.01}, "dissociation_energy_of_AsH2(tBu)⁺_into_these_in_ωB97M-V_eV": 3.18}, {"dissociative ionisation": "e⁻ + AsH2(tBu) → AsH2 + tBu⁺ + 2 e⁻", "eV": {"ωB97M-V": 8.99, "PBE0-D3(BJ)": 9.02, "r²SCAN-D4": 8.9, "B2GP-PLYP-D3(BJ)": 9.09, "CCSD(T)": 9.24}, "agreement": "They agree on its sign, and span 0.34 eV (4% of ωB97M-V's).", "of_which_eV": {"zero-point": -0.23, "spin–orbit": 0.0}, "dissociation_energy_of_AsH2(tBu)⁺_into_these_in_ωB97M-V_eV": 0.49}, {"dissociative attachment": "e⁻ + AsH2(tBu) → AsH2⁻ + tBu", "eV": {"ωB97M-V": 1.19, "PBE0-D3(BJ)": 1.11, "r²SCAN-D4": 0.96, "B2GP-PLYP-D3(BJ)": 1.26, "CCSD(T)": 1.21}, "agreement": "They agree on its sign, and span 0.30 eV (25% of ωB97M-V's).", "of_which_eV": {"zero-point": -0.25, "spin–orbit": 0.0}}, {"dissociative attachment": "e⁻ + AsH2(tBu) → AsH2 + tBu⁻", "eV": {"ωB97M-V": 2.52, "PBE0-D3(BJ)": 2.52, "r²SCAN-D4": 2.35, "B2GP-PLYP-D3(BJ)": 2.52, "CCSD(T)": 2.45}, "agreement": "They agree on its sign, and span 0.17 eV (7% of ωB97M-V's).", "of_which_eV": {"zero-point": -0.3, "spin–orbit": 0.0}}, {"ion pair": "e⁻ + AsH2(tBu) → AsH2⁻ + tBu⁺ + e⁻", "eV": {"ωB97M-V": 7.8, "PBE0-D3(BJ)": 7.86, "r²SCAN-D4": 7.73, "B2GP-PLYP-D3(BJ)": 7.97, "CCSD(T)": 8.02}, "agreement": "They agree on its sign, and span 0.29 eV (4% of ωB97M-V's).", "of_which_eV": {"zero-point": -0.25, "spin–orbit": 0.0}}]}], "notes": ["In ωB97M-V the lowest dissociative ionisation here is e⁻ + AsH2(tBu) → AsH2 + tBu⁺ + 2 e⁻, at 8.99 eV. It's the lowest in the other methods too.", "In ωB97M-V the lowest dissociative attachment here is e⁻ + AsH2(tBu) → AsH2⁻ + tBu, at 1.19 eV. It's the lowest in the other methods too."]}, "structures": [{"species": "AsH2(tBu)", "spin": "singlet", "in_ωB97X-D3(BJ)": {"parts": [{"part": "As", "count": 1, "Hirshfeld_charge_e": 0.08}, {"part": "H", "count": 2, "distances_Å": {"As–H": 1.522}, "Hirshfeld_charge_e": -0.03}, {"part": "tBu", "count": 1, "distances_Å": {"As–C": 1.983}, "Hirshfeld_charge_e": -0.03}], "angles_degrees": {"C–As–H": [96], "H–As–H": [93]}, "zero_point_energy_eV": 3.767, "atoms_Å": "As 0.000 0.000 0.000; H 0.396 1.434 -0.321; H -0.261 0.317 1.465; C -1.868 0.182 -2.128; C -1.885 0.158 -0.595; C -2.618 -1.091 -0.093; C -2.552 1.423 -0.050; H -1.330 1.065 -2.512; H -2.899 0.221 -2.521; H -1.384 -0.718 -2.542; H -2.626 -1.137 1.008; H -3.667 -1.082 -0.436; H -2.149 -2.015 -0.469; H -2.030 2.331 -0.391; H -3.599 1.483 -0.398; H -2.561 1.430 1.051"}}, {"species": "AsH2(tBu)⁺", "spin": "doublet", "⟨S²⟩_in_ωB97M-V": 0.75, "starts_relaxed": {"by the learned potential": 22, "by DFT": 2}, "in_ωB97X-D3(BJ)": {"parts": [{"part": "As", "count": 1, "Hirshfeld_charge_e": 0.51, "Hirshfeld_spin": 0.75}, {"part": "H", "count": 2, "distances_Å": {"As–H": 1.504}, "Hirshfeld_charge_e": 0.07, "Hirshfeld_spin": 0.03}, {"part": "tBu", "count": 1, "distances_Å": {"As–C": 1.974}, "Hirshfeld_charge_e": 0.35, "Hirshfeld_spin": 0.18}], "angles_degrees": {"C–As–H": [112], "H–As–H": [105]}, "zero_point_energy_eV": 3.743, "atoms_Å": "As 0.000 0.000 0.000; H 1.061 1.032 -0.269; H -0.105 -0.066 1.499; C -1.502 0.596 -2.340; C -1.723 0.488 -0.833; C -2.749 -0.576 -0.449; C -2.001 1.848 -0.173; H -0.718 1.326 -2.597; H -2.441 0.946 -2.798; H -1.253 -0.376 -2.789; H -2.853 -0.682 0.642; H -3.728 -0.264 -0.846; H -2.507 -1.556 -0.886; H -1.240 2.606 -0.416; H -2.961 2.208 -0.583; H -2.120 1.778 0.919"}}], "run_times": ["ωB97X-D3(BJ) relaxations of a neutral species, with its vibrations, and its single points in four functionals and with spin–orbit coupling, and its ions at that structure, its Hartree–Fock orbitals and its dipole in small fields, in PySCF (16 atoms): 333 s on 8 vCPUs (Intel Xeon).", "CCSD(T) in a quadruple-zeta basis, in PySCF, 12 runs (13 to 16 atoms): 47 to 998 s each on 8 vCPUs (AMD EPYC, Intel Xeon).", "search over the ions' shapes, conformers and spins, with the learned potential OrbMol-v2, 4 runs (3 to 16 atoms): 16 to 77 s each on 4 vCPUs (AMD EPYC).", "ωB97X-D3(BJ) relaxations of a cation, with its vibrations, and its single points in four functionals and with spin–orbit coupling, in PySCF (16 atoms): 395 s on 8 vCPUs (AMD EPYC).", "ωB97X-D3(BJ) relaxations of an anion, in PySCF (16 atoms): 318 s on 8 vCPUs (AMD EPYC).", "ωB97X-D3(BJ) relaxations of a neutral species, with its vibrations, and its single points in four functionals and with spin–orbit coupling, and its ions at that structure, its Hartree–Fock orbitals and its dipole in small fields, in PySCF, 4 runs (1 to 15 atoms): 6 to 982 s each on 4 vCPUs (AMD EPYC).", "ωB97X-D3(BJ) relaxations of a cation, with its vibrations, and its single points in four functionals and with spin–orbit coupling, in PySCF, 4 runs (1 to 15 atoms): 4 to 451 s each on 4 vCPUs (AMD EPYC).", "ωB97X-D3(BJ) relaxations of an anion, with its vibrations, and its single points in four functionals and with spin–orbit coupling, in PySCF, 4 runs (1 to 15 atoms): 4 to 707 s each on 4 vCPUs (AMD EPYC).", "CCSD(T) in a quadruple-zeta basis, in PySCF, 6 runs (1 to 3 atoms): 4 to 17 s each on 4 vCPUs (AMD EPYC, Intel Xeon)."]}